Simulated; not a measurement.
{"formula": "CsRb2NpO5", "space_group": "Immm", "property": "relaxed structure and formation energy", "method": {"name": "r²SCAN", "program": "dft", "known_error": "On compounds of Pa to Cm in our tests, with or without rVV10, it missed over 50 measured formation enthalpies by 0.07 to 0.08 eV per atom and 147 volumes by 2.2% on average."}, "notes": ["A learned potential took the relaxation's first steps, and DFT finished it. No distortion of lower symmetry was looked for, except any that an order of spins or orbitals brings, so the crystal may be unstable against one.", "The values with spin–orbit coupling rest on a further run, with no atom moved. All the others leave it out. With Pa to Cm we haven't tested the coupling's effect on the formation energy against measurement, and it can differ much between functionals and between programs.", "The hull is built from a list of measured and predicted phases of these elements, in the same method. Most of those were relaxed by a learned potential and then loosely by DFT, which in a few left the potential's cell as it was.", "In our tests the cohesive energies of Th to Cm missed by up to 1 eV per atom.", "A label such as O1 counts that element's sites, in the structure's order.", "The formation energy is relative to bcc Cs, bcc Rb, α-Np and O₂ molecules.", "Our list of phases has no other structure of this formula, so none was compared.", "Neptunium has no stable isotope, so this crystal is radioactive.", "Where empty 5f levels set the gap, that in r²SCAN can be far narrower than a hybrid functional's, and we haven't tested it against measurement.", "With spin–orbit coupling a gap in r²SCAN is usually too narrow, so it needn't be nearer the real one than the gap without."], "structure": {"cell": {"a": 4.378, "b": 6.641, "c": 12.747}, "sites": [["Cs", "2a", 0, 0, 0], ["Rb", "4j", 0.5, 0, 0.2723], ["Np", "2c", 0.5, 0.5, 0], ["O", "2d", 0.5, 0, 0.5], ["O", "8l", 0, 0.2049, 0.3907]], "relaxed_in": "r²SCAN", "before_relaxation": {"source": "a calculated one from the Alexandria database", "space_group": "Immm", "cell": {"a": 4.401, "b": 6.734, "c": 12.947}, "sites": [["Cs", "2a", 0, 0, 0], ["Rb", "4j", 0.5, 0, 0.2729], ["Np", "2c", 0.5, 0.5, 0], ["O", "2d", 0.5, 0, 0.5], ["O", "8l", 0, 0.204, 0.391]]}}, "values": {"formation_energy_eV_per_atom": -2.406, "energy_above_hull_meV_per_atom": 0, "cohesive_energy_eV_per_atom": 4.71, "band_gap_eV": 1.32, "gap_is_direct": false, "least_direct_gap_eV": 1.35, "density_g_per_cm3": 5.56, "volume_Å3_per_atom": 20.59, "magnetic_order": "none", "formation_energy_with_spin_orbit_eV_per_atom": -2.446, "band_gap_with_spin_orbit_eV": 0.9, "least_direct_gap_with_spin_orbit_eV": 0.99, "dimensions_of_bonding": 3, "is_polar": false, "nearest_neighbours_Å": {"Np–O": 1.95, "Rb–O": 2.86, "Cs–O": 3.25}, "neighbours": {"Cs": "10 O (8 at 3.25 and 2 at 3.32 Å)", "Rb": "7 O (2 at 2.86, 1 at 2.90 and 4 at 2.99 Å)", "Np": "6 O (4 at 1.95 and 2 at 2.19 Å) [NpO₆ octahedron, uneven bonds]", "O1": "2 Np at 2.19 Å (180° apart), 2 Rb at 2.90 Å and 2 Cs at 3.32 Å", "O2": "1 Np at 1.95 Å, 3 Rb (1 at 2.86 and 2 at 2.99 Å) and 2 Cs at 3.25 Å"}, "shortest_distances_of_other_pairs_Å": {"Rb–Np": 3.64, "Cs–Np": 3.98}, "lowest_mixture_of_other_formulas": [{"formula": "Cs2RbNpO5", "space_group": "Immm", "share_of_atoms": 0.429, "formation_energy_eV_per_atom": -2.385, "structure_is_from": "Alexandria"}, {"formula": "Rb2NpO4", "space_group": "I4/mmm", "share_of_atoms": 0.333, "formation_energy_eV_per_atom": -2.708, "structure_is_from": "the Materials Project"}, {"formula": "Rb5NpO6", "space_group": "C2/m", "share_of_atoms": 0.191, "formation_energy_eV_per_atom": -2.163, "structure_is_by_analogy": true}, {"formula": "CsO2", "space_group": "C2/c", "share_of_atoms": 0.048, "formation_energy_eV_per_atom": -0.957, "structure_is_from": "our own calculations"}], "energy_above_that_mixture_meV_per_atom": -23}, "notes_on_the_results": {"notes": ["Through its 6 O, Np shares corners with 2 Np (Np–O–Np 180°). That count leaves out Cs and Rb.", "The relaxed crystal is itself among the listed phases, one from Alexandria.", "No moments survive from a start with parallel spins.", "The band gap is indirect, from the zone-boundary point k = (0, 0, 1) to the zone-boundary point k = (0.5, 0, 0.5). The least direct gap lies at the zone-boundary point k = (0, 0, 1). Here k is in the reciprocal axes of the conventional cell."]}, "run_times": {"relaxation_and_ground_state": ["The learned potential PET-OMat, first guess at the structure, which DFT may not use (9 atoms): 9 s on 4 vCPUs (Intel Xeon).", "r²SCAN single point, 3 runs (9 atoms): from 10 s (45 k-points) to 43 s (48 k-points, spin-polarised) on 4 vCPUs (Intel Xeon), summing to 74 s.", "r²SCAN single point (9 atoms, 48 k-points, spin-polarised): 33 s on 16 vCPUs (Intel Xeon).", "r²SCAN relaxation (9 atoms, 48 k-points, 5 steps): 43 s on 4 vCPUs (Intel Xeon).", "r²SCAN single point with band energies, 2 runs (9 atoms, 48 k-points): 15 s (bands at 19 k-points) and 23 s (bands at 79 k-points) on 4 vCPUs (Intel Xeon).", "r²SCAN+SOC single point with band energies (9 atoms, 45 k-points, bands at 10 k-points): 65 s on 4 vCPUs (Intel Xeon).", "r²SCAN+SOC single point with band energies (9 atoms, 45 k-points, with a search for the band edges over many further k-points): 2.3 min on 16 vCPUs (Intel Xeon).", "Together these used 61 vCPU-minutes."]}}